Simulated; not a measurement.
{"formula": "BaMg2Zn2", "space_group": "I4/mmm", "property": "plasma frequency and Fermi velocity", "method": {"name": "r²SCAN", "program": "The DFT code and BoltzTraP2 26.3.1", "known_error": "In our tests on 28 metals, its plasma frequencies missed the measured ones by 13% in the median and were mostly too high, most of all in the magnets Fe and FeSn, at 1.7 and 2.6 times the measured."}, "notes": ["BoltzTraP2 interpolated the bands from 387 irreducible k-points. The sums over the Fermi surface are at 300 K, without spin–orbit coupling. The plasma frequency is Drude's, unscreened. All electrons are taken to have one mean free path λ, which isn't calculated. Correlations that make electrons heavier are left out."], "values": {"plasma_frequency_eV": 5.4, "rms_fermi_velocity_1e5_m_per_s": 6.56, "resistivity_times_mean_free_path_1e-16_ohm_m2": 12.0, "lowest_plasma_frequency_eV": 5.11, "highest_plasma_frequency_eV": 5.54, "resistivity_times_mean_free_path_along_best_axis_1e-16_ohm_m2": 10.8, "resistivity_times_mean_free_path_along_worst_axis_1e-16_ohm_m2": 15.5}, "structure": {"cell": {"a": 4.547, "c": 12.581}, "sites": [["Ba", "2a", 0, 0, 0], ["Mg", "4d", 0, 0.5, 0.25], ["Zn", "4e", 0, 0, 0.3915]], "relaxed_in": "r²SCAN", "starting_structure": "a calculated one from the Open Quantum Materials Database"}, "ground_state": {"method": "r²SCAN", "program": "dft", "energy_above_hull_meV_per_atom": 23, "magnetic_order": "none"}, "notes_on_the_results": {"notes": ["The plasma frequency is 5.54 eV in the ab plane and 5.11 along c, with a root mean square of 5.40. On their own k-mesh, these sums have 0.68 states per eV and atom at the Fermi level.", "The resistivity times λ is 10.8 × 10⁻¹⁶ Ω m² in the ab plane and 15.5 along c, with a harmonic mean of 12.0."]}, "run_times": {"this_property": ["r²SCAN single point with band energies, 4 runs (5 atoms, 400 k-points): from 11 s (bands at 65 k-points) to 20 s (bands at 320 k-points) on 4 vCPUs (AMD EPYC), summing to 60 s.", "r²SCAN single point with band energies (5 atoms, 400 k-points, bands at 387 k-points): 7 s on 16 vCPUs (AMD EPYC).", "BoltzTraP2, band interpolation and Boltzmann transport, 3 runs (5 atoms, 5 bands): from 11 s (153 irreducible k-points) to 13 s (65 irreducible k-points) on 4 vCPUs (AMD EPYC), summing to 35 s.", "Together these used 8.2 vCPU-minutes."]}}